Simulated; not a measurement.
{"material": "amorphous SiO₂/largely crystalline HfO₂ with an oxide layer of 75% Ba and 25% Gd", "family": "dipole layers between amorphous silica and largely crystalline hafnia", "design": {"dopant": "Gd", "codopant": "Ba", "share": 75}, "added_cations_1e14_per_cm2": {"Ba": 5.44, "Gd": 1.81}, "method": "Learned potentials made this structure. NEP89 quenched the two films, and PET-MAD relaxed them, and then, with every mass set to 25 u, melted the middle of the stack at 5000 K, held it at 3200 K for 4.5 ps, cooled it to 1400 K in 9 ps and then to 100 K, and relaxed it. r²SCAN in VASP at 420 eV (PAW, Γ point, dipole correction) then relaxed it for up to 12 steps, towards 0.12 eV/Å. Atoms tagged 0 stayed where the potentials put them, and those tagged 2 moved as one body. A threshold shift is the vacuum step of a blank, which is the same stack with a layer of HfO₂, less this stack's. The learned potential is poor for open 4f shells, so it melted Y in place of Gd, and only the DFT relaxation tells the two apart. There Gd is trivalent, with its 4f electrons held in the core, so their levels are left out of the gap. Our DFT code has no PAW file of Eu, Gd or Yb with 4f in the core, so VASP calculated these cells. The undoped ones are our DFT code's.", "check_against_measurements": "This method missed its check: for six elements, differences between mean shifts were 0.32 V off, where 0.25 was allowed and predicting no change gives 0.44. That supports a large change's direction, and not its size. The other quantities are unchecked. No measured shift was compared for Ba. Measured with Gd alone, in other stacks: about −0.35 V from a cap of unknown dose, though +0.11 V without the gate's silicon overlayer (Caraveo-Frescas et al., Applied Physics Letters, 2012).", "limits": "There is no silicon channel, gate metal or fixed charge, and the layer was put at the interface by hand. The potentials have no explicit long-range electrostatics. PET-MAD's energies favour large dipoles more than r²SCAN's do, so it probably exaggerates differences between layers. The slab's free faces can set its gap. The melt's height is fixed by an assumed volume for each oxide, which the added thickness mostly repeats.", "note": "This is one small glass. Its step scatters from glass to glass by 0.6 to 1.2 V, depending on the layer, so only the mean of many is a prediction. A state's shares are of its weight inside VASP's PAW spheres, and another division would give other shares.", "zero_of_the_shifts": "The blank only adds HfO₂ to HfO₂, which should shift nothing, yet its vacuum step lies 0.26 ± 0.05 V from that of the stack with no layer, for an unknown cause. So the zero of these shifts is unsure by about that much, and those from the blank were mostly more negative than the measured ones.", "threshold_shift_of_all_cells_V": {"mean": -1.005, "standard_error": 0.079, "cells": 126, "mean_from_the_stack_with_no_layer": -0.74}, "r2SCAN": {"vacuum_step_hafnia_less_silica_eV": 0.37, "slab_gap_eV": 3.576, "highest_filled_state_shares": {"O": 0.87, "Si": 0.0, "Hf": 0.02, "Gd": 0.03, "Ba": 0.07}, "lowest_empty_state_shares": {"O": 0.58, "Si": 0.3, "Hf": 0.0, "Gd": 0.02, "Ba": 0.1}, "threshold_shift_V": -2.195, "largest_force_left_eV_per_angstrom": 0.641, "dopants": {"Ba": {"effective_coordination_number": 4.5, "oxygen_bond_angstrom": 2.615, "share_of_its_oxygens_on_Si": 0.57, "share_of_its_oxygens_on_Hf": 0.48}, "Gd": {"effective_coordination_number": 5.19, "oxygen_bond_angstrom": 2.306, "share_of_its_oxygens_on_Si": 0.27, "share_of_its_oxygens_on_Hf": 0.73}}, "Si_O_Si_bridges": 43, "oxygens_on_one_Si": 10, "O_O_bonds": 0}, "structure_from_the_learned_potentials": {"cell_angstrom": [10.5, 10.5, 30.0], "elements": "O Si O O O O O O Si Si O O O Si O O O Si O O Si O O O Si Si O Si Si Si Si O O O O O O Si Si O Si O Si O O O O O Si Si O O O Si O O O Si O O Si O Si O O Si Si O O O O O Hf O O O Hf O O O O O O O O O Hf O Hf O O O O O O O Hf O O O O O Hf O Hf O O O Hf O Hf Hf Hf O O O Hf O Hf Hf O O O Hf Hf O Hf O Hf O O Hf O O O Hf O Hf Hf Hf O Hf O O Gd O Ba O Ba Ba Ba O O Ba O Ba O O O O Gd", "tags": "11000011000111110101000110110001100010001001010111000100100101010110100021211122221122221212212211122111121222221212111121122122212211111212211111111111111111111", "positions_angstrom": [[8.917, 4.249, 12.486], [0.662, 1.325, 9.447], [7.84, 9.416, 5.88], [8.157, 5.403, 7.669], [1.144, 0.239, 6.126], [3.814, 4.537, 5.867], [7.521, 8.844, 10.323], [6.942, 0.858, 9.852], [5.002, 1.686, 6.402], [2.759, 5.348, 6.829], [5.724, 2.92, 5.656], [5.024, 9.664, 10.526], [4.955, 2.183, 16.01], [5.905, 2.55, 14.728], [6.023, 6.761, 12.807], [3.526, 7.036, 12.134], [7.448, 3.324, 9.177], [9.497, 5.391, 11.433], [1.737, 1.59, 8.248], [5.245, 2.203, 13.214], [8.158, 5.497, 6.041], [0.932, 2.723, 5.928], [3.029, 6.828, 6.248], [9.383, 5.076, 9.889], [8.708, 8.392, 11.386], [9.995, 9.21, 8.932], [10.065, 8.605, 10.421], [10.471, 4.13, 13.163], [6.322, 9.556, 6.446], [4.019, 7.942, 6.864], [8.679, 4.283, 8.719], [5.178, 5.863, 10.261], [8.757, 6.781, 11.694], [1.177, 5.092, 6.728], [6.14, 9.698, 8.063], [0.122, 8.522, 5.883], [0.521, 5.249, 12.035], [4.744, 5.787, 8.726], [5.435, 4.437, 6.11], [9.903, 0.354, 8.981], [4.844, 6.139, 11.929], [5.652, 0.36, 5.785], [0.051, 3.935, 6.506], [4.538, 4.574, 12.376], [9.838, 3.474, 7.901], [5.273, 2.753, 10.533], [8.956, 8.503, 7.919], [1.404, 0.664, 10.829], [1.46, 2.203, 11.55], [6.248, 2.229, 9.342], [4.578, 7.365, 8.3], [5.369, 8.294, 6.032], [9.338, 4.465, 5.552], [8.189, 1.139, 16.142], [8.583, 6.984, 5.641], [2.973, 9.179, 6.773], [3.014, 2.512, 11.766], [1.333, 9.26, 6.73], [5.412, 1.902, 7.947], [10.44, 4.647, 14.643], [9.041, 8.372, 6.297], [7.153, 1.452, 14.831], [1.845, 1.586, 6.629], [8.625, 9.101, 12.778], [5.596, 4.886, 7.673], [4.548, 3.036, 11.966], [6.358, 9.824, 9.683], [3.397, 1.702, 6.219], [0.681, 2.669, 12.894], [3.217, 5.222, 8.412], [0.969, 8.95, 8.287], [6.674, 5.241, 5.412], [6.464, 7.789, 24.162], [9.381, 7.903, 18.781], [10.42, 6.051, 24.535], [9.339, 6.088, 20.843], [7.998, 9.592, 19.247], [6.602, 6.046, 20.515], [2.362, 9.547, 24.582], [5.167, 9.538, 24.532], [2.681, 4.292, 22.758], [10.461, 4.302, 22.572], [1.296, 9.52, 20.488], [9.378, 0.748, 18.914], [2.363, 6.041, 24.576], [7.936, 0.792, 22.771], [6.462, 0.79, 24.158], [7.608, 9.543, 24.588], [0.213, 4.357, 20.42], [10.467, 0.794, 22.575], [6.604, 9.564, 20.767], [10.413, 2.554, 24.526], [2.686, 0.792, 22.767], [6.857, 7.941, 18.881], [5.217, 7.784, 22.573], [7.939, 7.797, 22.778], [2.864, 9.488, 19.091], [4.247, 3.998, 18.913], [9.375, 4.315, 18.886], [5.21, 4.288, 22.566], [2.356, 2.546, 24.577], [3.084, 9.61, 17.081], [5.441, 0.776, 20.504], [9.285, 9.543, 20.894], [2.792, 2.502, 19.368], [10.469, 7.808, 22.582], [1.368, 6.027, 20.513], [7.933, 4.298, 22.765], [3.801, 6.041, 23.049], [7.604, 2.543, 24.577], [9.051, 6.047, 23.061], [1.213, 4.295, 24.155], [2.944, 6.067, 18.981], [5.216, 0.785, 22.571], [7.994, 2.45, 17.124], [5.166, 6.034, 24.527], [5.508, 7.807, 20.462], [7.738, 10.209, 16.814], [0.211, 7.732, 20.349], [7.969, 6.123, 18.931], [5.162, 2.542, 24.524], [1.331, 2.557, 20.752], [1.686, 4.179, 18.77], [1.219, 7.797, 24.165], [1.213, 0.796, 24.16], [1.635, 7.727, 18.689], [3.802, 9.542, 23.054], [7.609, 6.04, 24.586], [9.046, 2.547, 23.052], [4.07, 5.955, 20.801], [10.418, 9.555, 24.546], [3.797, 2.542, 23.047], [4.045, 2.493, 20.968], [7.341, 5.902, 17.049], [4.057, 9.591, 20.898], [8.011, 2.506, 19.229], [6.766, 0.777, 18.929], [6.459, 4.291, 24.154], [0.211, 0.788, 20.441], [9.055, 9.547, 23.066], [2.687, 7.794, 22.77], [5.494, 4.27, 20.493], [9.308, 2.527, 20.871], [6.83, 4.193, 18.902], [5.175, 0.096, 16.846], [1.573, 0.916, 18.776], [3.669, 7.543, 15.222], [4.136, 0.823, 18.912], [0.064, 3.368, 16.747], [6.256, 9.916, 13.037], [2.762, 8.649, 10.531], [0.533, 2.747, 10.268], [6.269, 4.098, 14.913], [0.212, 9.682, 16.915], [6.588, 2.519, 20.749], [7.836, 6.159, 14.448], [5.222, 9.334, 15.18], [4.14, 7.841, 19.023], [9.738, 1.107, 15.711], [3.812, 5.842, 17.127], [5.596, 4.473, 17.053]]}, "structure_after_r2SCAN": {"cell_angstrom": [10.5, 10.5, 30.0], "elements": "O Si O O O O O O Si Si O O O Si O O O Si O O Si O O O Si Si O Si Si Si Si O O O O O O Si Si O Si O Si O O O O O Si Si O O O Si O O O Si O O Si O Si O O Si Si O O O O O Hf O O O Hf O O O O O O O O O Hf O Hf O O O O O O O Hf O O O O O Hf O Hf O O O Hf O Hf Hf Hf O O O Hf O Hf Hf O O O Hf Hf O Hf O Hf O O Hf O O O Hf O Hf Hf Hf O Hf O O Gd O Ba O Ba Ba Ba O O Ba O Ba O O O O Gd", "tags": "11000011000111110101000110110001100010001001010111000100100101010110100021211122221122221212212211122111121222221212111121122122212211111212211111111111111111111", "positions_angstrom": [[8.767, 4.172, 12.355], [0.641, 1.327, 9.431], [7.84, 9.416, 5.88], [8.157, 5.403, 7.669], [1.144, 0.239, 6.126], [3.814, 4.537, 5.867], [7.482, 8.819, 10.288], [6.931, 0.857, 9.837], [5.002, 1.686, 6.402], [2.759, 5.348, 6.829], [5.724, 2.92, 5.656], [4.974, 9.652, 10.476], [4.323, 1.772, 15.736], [5.443, 2.093, 14.579], [6.028, 6.655, 12.687], [3.492, 6.937, 12.032], [7.448, 3.324, 9.177], [9.419, 5.393, 11.431], [1.737, 1.59, 8.248], [4.922, 1.91, 13.001], [8.158, 5.497, 6.041], [0.932, 2.723, 5.928], [3.029, 6.828, 6.248], [9.407, 5.087, 9.874], [8.662, 8.408, 11.378], [9.995, 9.21, 8.932], [10.038, 8.624, 10.425], [10.248, 4.016, 13.188], [6.322, 9.556, 6.446], [4.019, 7.942, 6.864], [8.679, 4.283, 8.719], [5.194, 5.784, 10.241], [8.713, 6.794, 11.658], [1.177, 5.092, 6.728], [6.14, 9.698, 8.063], [0.122, 8.522, 5.883], [0.389, 5.205, 12.177], [4.744, 5.787, 8.726], [5.435, 4.437, 6.11], [9.903, 0.354, 8.981], [4.808, 6.028, 11.879], [5.652, 0.36, 5.785], [0.051, 3.935, 6.506], [4.544, 4.475, 12.363], [9.838, 3.474, 7.901], [5.184, 2.742, 10.449], [8.956, 8.503, 7.919], [1.366, 0.673, 10.82], [1.328, 2.215, 11.533], [6.241, 2.23, 9.336], [4.578, 7.365, 8.3], [5.369, 8.294, 6.032], [9.338, 4.465, 5.552], [7.586, 0.554, 16.044], [8.583, 6.984, 5.641], [2.973, 9.179, 6.773], [2.839, 2.679, 11.62], [1.333, 9.26, 6.73], [5.412, 1.902, 7.947], [10.044, 4.435, 14.684], [9.041, 8.372, 6.297], [6.559, 0.88, 14.735], [1.845, 1.586, 6.629], [8.526, 9.142, 12.746], [5.596, 4.886, 7.673], [4.418, 2.961, 11.863], [6.34, 9.832, 9.684], [3.397, 1.702, 6.219], [0.521, 2.59, 12.888], [3.217, 5.222, 8.412], [0.969, 8.95, 8.287], [6.674, 5.241, 5.412], [5.697, 7.221, 23.936], [8.651, 7.346, 18.585], [9.653, 5.483, 24.31], [8.575, 5.529, 20.622], [7.252, 9.03, 19.025], [5.826, 5.488, 20.349], [1.595, 8.979, 24.357], [4.4, 8.97, 24.306], [1.914, 3.724, 22.533], [9.694, 3.734, 22.346], [0.536, 8.972, 20.24], [8.616, 0.198, 18.745], [1.596, 5.473, 24.351], [7.17, 0.224, 22.546], [5.696, 0.222, 23.933], [6.842, 8.975, 24.363], [-0.522, 3.798, 20.235], [9.7, 0.226, 22.35], [5.842, 9.016, 20.532], [9.646, 1.986, 24.3], [1.92, 0.224, 22.542], [6.13, 7.352, 18.712], [4.45, 7.216, 22.348], [7.172, 7.229, 22.552], [2.141, 8.922, 18.915], [3.518, 3.387, 18.693], [8.658, 3.722, 18.707], [4.443, 3.72, 22.34], [1.59, 1.978, 24.352], [2.377, 9.086, 16.897], [4.695, 0.22, 20.3], [8.53, 8.97, 20.676], [2.038, 1.946, 19.194], [9.702, 7.24, 22.357], [0.6, 5.489, 20.315], [7.166, 3.73, 22.54], [3.034, 5.473, 22.823], [6.837, 1.975, 24.352], [8.284, 5.479, 22.836], [0.446, 3.727, 23.93], [2.181, 5.519, 18.808], [4.449, 0.217, 22.345], [7.324, 1.872, 16.979], [4.399, 5.466, 24.302], [4.764, 7.256, 20.26], [7.136, 9.606, 16.671], [-0.544, 7.188, 20.157], [7.239, 5.558, 18.831], [4.395, 1.974, 24.299], [0.576, 2.004, 20.551], [0.962, 3.643, 18.611], [0.452, 7.229, 23.94], [0.446, 0.228, 23.934], [0.906, 7.168, 18.484], [3.035, 8.974, 22.828], [6.842, 5.472, 24.361], [8.28, 1.979, 22.826], [3.303, 5.38, 20.58], [9.652, 8.987, 24.321], [3.03, 1.974, 22.822], [3.293, 1.933, 20.76], [6.712, 5.368, 16.908], [3.3, 9.027, 20.686], [7.274, 1.954, 19.055], [5.996, 0.218, 18.696], [5.692, 3.723, 23.928], [-0.542, 0.242, 20.237], [8.288, 8.979, 22.84], [1.92, 7.226, 22.545], [4.729, 3.698, 20.292], [8.561, 1.963, 20.672], [6.116, 3.661, 18.753], [4.468, -0.309, 16.68], [0.808, 0.39, 18.571], [2.902, 7.171, 15.222], [3.363, 0.273, 18.733], [-0.585, 2.786, 16.599], [5.94, 9.313, 13.055], [2.714, 8.659, 10.545], [0.413, 2.732, 10.241], [5.873, 3.605, 14.824], [-0.438, 9.092, 16.778], [5.828, 1.944, 20.533], [7.415, 5.57, 14.522], [4.548, 8.901, 15.011], [3.401, 7.288, 18.816], [9.127, 0.557, 15.597], [3.092, 5.305, 16.961], [4.909, 3.962, 16.89]]}, "run_times": ["melt and quench of 2 cells with the learned potential PET-MAD, 64 runs (161 atoms): 1,948 to 7,378 s each on 4 vCPUs (AMD EPYC, Intel Xeon).", "r²SCAN relaxation in VASP, 126 runs (161 atoms): 1,208 to 7,001 s each on 16 vCPUs (AMD EPYC, Intel Xeon).", "HSE06 single point in VASP, 4 runs (161 atoms): 1,937 to 2,268 s each on 16 vCPUs (AMD EPYC)."]}